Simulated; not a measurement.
{"formula": "HgNiPaSe3", "space_group": "P-1", "property": "band gap", "method": {"name": "HSE06, without phonons or spin–orbit coupling, but for the values that name the coupling", "program": "dft", "known_error": "In our tests on 44 magnetic insulators of 3d metals, HSE06 missed the measured gap, mostly an edge of absorption, by 0.7 eV on average, and was usually too wide."}, "notes": ["Whether the gap is direct is judged in the zone of the magnetic cell, which is twice as large as the crystal's primitive cell and folds its bands.", "HSE06 can open a false gap in a magnetic chalcogenide, pnictide or intermetallic compound of V, Cr, Fe, Co or Ni that is really a metal, or make a real gap far too wide: in one of our tests three times the measured one.", "That is with the moments along c, and is only an estimate, since a magnet's band edges may be other states in the two methods.", "The remaining notes are on the crystal's structure and ground state.", "Few compounds of Pa have been made, so a missing competing phase is likelier than usual.", "r²SCAN's large moments can open a gap in a chalcogenide or pnictide of Fe, Co or Ni that is really a metal, as FeSe is, though a real gap may also be over twice as wide.", "r²SCAN+rVV10 can choose the wrong magnetic order, or give one to a crystal that really has none."], "caution": "The crystal's structure or ground state is in some doubt; see the notes after the results.", "structure": {"cell": {"a": 3.97, "b": 9.58, "c": 9.731, "alpha": 65.58, "beta": 89.46, "gamma": 89.69}, "sites": [["Hg", "2i", 0.2402, 0.2374, 0.2881], ["Ni", "2i", 0.2223, 0.5843, 0.4192], ["Pa", "2i", 0.2523, 0.1713, 0.811], ["Se", "2i", 0.2454, 0.8525, 0.3739], ["Se", "2i", 0.2521, 0.8438, 0.9742], ["Se", "2i", 0.2673, 0.4818, 0.6869]], "relaxed_in": "r²SCAN+rVV10", "starting_structure": "a calculated one from the Alexandria database"}, "values": {"band_gap_eV": 1.17, "gap_type": "indirect", "least_direct_gap_eV": 1.22, "band_gap_with_spin_orbit_eV": 1.15, "sizes_of_the_largest_moments_within_atomic_spheres_μB": {"Ni": 0.95}}, "ground_state": {"method": "r²SCAN+rVV10", "program": "dft", "energy_above_hull_meV_per_atom": 103, "band_gap_eV": 0.31, "band_gap_with_spin_orbit_eV": 0.29, "magnetic_order": "antiferromagnetic"}, "notes_on_the_results": {"notes": ["The gap with spin–orbit coupling is HSE06's, less the 0.02 eV that the coupling takes from the gap in r²SCAN+rVV10 on this structure.", "The coupling changes the ground state's gap by at most a third, and on average narrows its direct gaps by under a third of the least one, so the bands are taken not to be inverted by it.", "The remaining notes are on the crystal's structure and ground state.", "The crystal's relaxation began in space group P2_1/m with 12 atoms in the primitive cell, and didn't keep that symmetry.", "Against the structure on which the magnetic orders were first compared, the lowest one's relaxation strains the crystal by up to 1.6% and shifts atoms by up to 0.11 Å.", "The ground state's band edges weren't searched for again with spin–orbit coupling, so its gap with that may be too wide."]}, "run_times": {"this_property": ["HSE06 single point with band energies (24 atoms, 18 k-points, bands at 8 k-points, spin-polarised): 86 min on 32 vCPUs (Intel Xeon)."]}}